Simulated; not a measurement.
{"material": "amorphous Al₀.₅Ta₀.₅O₁.₄₅N₀.₃₆ on 4H-SiC", "family": "amorphous insulators on GaN and silicon carbide", "design": {"channel": "4H-SiC", "host": "Ta", "guest": "Al", "share": 0.5, "nitrogen": 0.2}, "what": "one cell of amorphous Al₀.₅Ta₀.₅O₁.₄₅N₀.₃₆", "formula": "Al19Ta19N14O55", "method": "Quenched from the melt with the learned potential PET-MAD, which also gave the vibrations, and relaxed with its cell in r²SCAN (our DFT code). The gap with vibrations is from one snapshot, so its difference from the gap at rest is noisy. A gap is at Γ. It passes over one filled level for every 20 anions, and up to as many empty ones that are spread over fewer than ten atoms. The optical permittivity is from r²SCAN in VASP.", "check_against_measurements": {"summary": "Barriers for holes were compared with 18 photoemission values from three groups, mostly of simple oxides on GaN. A change of insulator within one group's values was 0.63 eV off, against 1.03 eV for predicting no change, but among the metal oxides alone it was hardly better than predicting no change. Barriers for electrons failed the same check (1.6 eV off, no better than no change), and oxynitrides, the interface's own dipole and the other properties are unchecked.", "properties": {"barrier for holes": {"bar": "missed, with an error in a change of 0.63 eV, where 0.5 was allowed and predicting no change gives 1.03", "least_change_taken_as_resolved": "0.65 eV"}}, "failed": {"barrier for electrons": "an error in a change of 1.63 eV, against a bar of 0.50 and 1.60 for predicting no change"}}, "known_limit": "Against 12 measured cases on GaN and SiC, ten of this method's conduction edges were within about 0.8 eV, as often high as low. MgO's was about 3 eV too low, and that of an oxide of Al and Ti 1.5 eV too high. So a change in the barrier for electrons between insulators was no better than predicting none.", "caveats": ["By our own rule, a cell is partly crystallised if its cations' strongest Bragg peak is over half a perfect crystal's. Glassy ones have 0.15 to 0.4 of it, and some lie between.", "The hybrid's gaps of these glasses can miss those of real films by about 2 eV either way. Silica's is 9.9 eV against a measured 8.9 (Afanas'ev and Stesmans, 2000), and MgO's barriers on GaN are 2.3 eV for holes and 0.1 for electrons, against a measured 1.2 and 2.8 (Supardan and colleagues, 2019)."], "quench_ps": 13.8, "partly_crystallised": false, "density_g_cm3": 5.705, "optical_permittivity_zz": 3.627, "gap_ev": {"r2scan": 3.194, "hse06": 4.061, "dielectric_dependent_pbe0": 5.028, "dielectric_dependent_pbe0_with_vibrations": 5.175}, "cations": {"Al": {"anions_around": 4.316, "median_bond_angstrom": 1.803}, "Ta": {"anions_around": 5.158, "median_bond_angstrom": 1.976}}, "largest_force_left_ev_angstrom": 0.05, "structure_from_learned_potential": {"lattice_angstrom": [[11.359, 0.0, 0.0], [0.0, 11.359, 0.0], [0.0, 0.0, 11.359]], "sites_fractional": [["Al", 0.1196, 0.2087, 0.4952], ["O", 0.4001, 0.1253, 0.9337], ["O", 0.026, 0.294, 0.9943], ["Al", 0.98, 0.6696, 0.1214], ["O", 0.66, 0.5177, 0.2463], ["O", 0.0407, 0.9758, 0.8612], ["O", 0.6654, 0.2478, 0.8874], ["Ta", 0.72, 0.3841, 0.7723], ["O", 0.1442, 0.1816, 0.3349], ["O", 0.1237, 0.7316, 0.8804], ["O", 0.6089, 0.9522, 0.5333], ["O", 0.9554, 0.2347, 0.4946], ["O", 0.9586, 0.5275, 0.0478], ["N", 0.021, 0.8061, 0.4172], ["Ta", 0.9827, 0.9638, 0.4934], ["Al", 0.0889, 0.8402, 0.2591], ["Ta", 0.274, 0.7365, 0.9425], ["O", 0.8242, 0.1347, 0.1804], ["Al", 0.8723, 0.1732, 0.6182], ["Ta", 0.1367, 0.4591, 0.5943], ["O", 0.2412, 0.5842, 0.6141], ["Al", 0.1842, 0.3077, 0.993], ["Ta", 0.2937, 0.2098, 0.7376], ["Ta", 0.4332, 0.4763, 0.8826], ["O", 0.5584, 0.6275, 0.4308], ["O", 0.6005, 0.6622, 0.6542], ["O", 0.1136, 0.7325, 0.1555], ["Ta", 0.9205, 0.5939, 0.6391], ["N", 0.0157, 0.4705, 0.7049], ["O", 0.8739, 0.0188, 0.6048], ["O", 0.6116, 0.7755, 0.8897], ["N", 0.9132, 0.0423, 0.3645], ["Al", 0.5491, 0.4786, 0.3504], ["Al", 0.6658, 0.5789, 0.54], ["O", 0.3701, 0.9983, 0.5131], ["Ta", 0.5144, 0.7332, 0.7682], ["O", 0.2686, 0.441, 0.9909], ["N", 0.4893, 0.4687, 0.0484], ["N", 0.0405, 0.5789, 0.5057], ["Ta", 0.1539, 0.7129, 0.5178], ["Al", 0.3127, 0.9323, 0.6448], ["O", 0.4181, 0.5524, 0.2875], ["Al", 0.8596, 0.5885, 0.9374], ["Al", 0.7436, 0.1946, 0.0429], ["Ta", 0.005, 0.1393, 0.8834], ["Ta", 0.5388, 0.137, 0.8491], ["O", 0.518, 0.3331, 0.2876], ["Al", 0.36, 0.9475, 0.364], ["N", 0.2026, 0.2768, 0.6183], ["O", 0.8056, 0.6477, 0.4991], ["Ta", 0.6548, 0.4738, 0.0942], ["Ta", 0.9688, 0.8082, 0.8331], ["Al", 0.8726, 0.7196, 0.3763], ["O", 0.8278, 0.8872, 0.8351], ["Ta", 0.3388, 0.5266, 0.1355], ["O", 0.4769, 0.8403, 0.3485], ["O", 0.7363, 0.2552, 0.632], ["O", 0.5483, 0.1787, 0.4594], ["O", 0.283, 0.7139, 0.4144], ["O", 0.2161, 0.2664, 0.1451], ["N", 0.1836, 0.1928, 0.8779], ["O", 0.1118, 0.0547, 0.5287], ["N", 0.5809, 0.4644, 0.808], ["O", 0.8939, 0.6552, 0.2442], ["N", 0.3996, 0.0865, 0.2653], ["O", 0.3642, 0.3496, 0.8002], ["N", 0.3292, 0.6783, 0.0908], ["O", 0.1373, 0.3731, 0.4345], ["O", 0.9593, 0.9035, 0.19], ["Ta", 0.1295, 0.3517, 0.2707], ["N", 0.3846, 0.6395, 0.8413], ["O", 0.4364, 0.8584, 0.702], ["Ta", 0.811, 0.9608, 0.2183], ["O", 0.9204, 0.7351, 0.9871], ["O", 0.9921, 0.7603, 0.6641], ["O", 0.1996, 0.0415, 0.0618], ["O", 0.2684, 0.0357, 0.7494], ["O", 0.7743, 0.3475, 0.0816], ["O", 0.7623, 0.8387, 0.3429], ["O", 0.6128, 0.4313, 0.49], ["O", 0.6053, 0.1775, 0.1144], ["O", 0.1893, 0.4931, 0.2146], ["O", 0.7227, 0.5939, 0.0161], ["O", 0.8606, 0.1317, 0.9615], ["O", 0.3166, 0.8893, 0.9287], ["Al", 0.5105, 0.0644, 0.5595], ["Al", 0.6535, 0.2843, 0.4995], ["O", 0.7428, 0.258, 0.374], ["N", 0.9679, 0.3368, 0.2353], ["O", 0.6212, 0.0045, 0.8725], ["N", 0.4733, 0.1486, 0.6956], ["Al", 0.7078, 0.8901, 0.929], ["O", 0.2016, 0.8344, 0.6169], ["Al", 0.2639, 0.0391, 0.9172], ["Al", 0.4311, 0.6897, 0.3722], ["Ta", 0.8886, 0.2069, 0.3276], ["Al", 0.9307, 0.3807, 0.0801], ["N", 0.2118, 0.9415, 0.2941], ["O", 0.7369, 0.9194, 0.0784], ["O", 0.9512, 0.202, 0.7456], ["O", 0.8732, 0.6527, 0.7973], ["Al", 0.6237, 0.9, 0.394], ["O", 0.6478, 0.0236, 0.2967], ["O", 0.77, 0.4938, 0.6472], ["Ta", 0.2372, 0.087, 0.2136], ["Ta", 0.5479, 0.1689, 0.2709], ["O", 0.8267, 0.4379, 0.8772]]}, "structure_after_r2scan": {"lattice_angstrom": [[11.275, 0.038, -0.146], [0.038, 11.335, -0.053], [-0.146, -0.053, 11.451]], "sites_fractional": [["Al", 0.1223, 0.2162, 0.4955], ["O", 0.3968, 0.1254, 0.9312], ["O", 0.0263, 0.2912, 0.9969], ["Al", 0.978, 0.6651, 0.1299], ["O", 0.6634, 0.511, 0.2448], ["O", 0.0414, 0.9761, 0.8631], ["O", 0.6656, 0.2509, 0.8867], ["Ta", 0.7226, 0.3833, 0.7717], ["O", 0.162, 0.1868, 0.341], ["O", 0.124, 0.7316, 0.8798], ["O", 0.6105, 0.9532, 0.5333], ["O", 0.9543, 0.2373, 0.4945], ["O", 0.9597, 0.5238, 0.0537], ["N", 0.0205, 0.8059, 0.4161], ["Ta", 0.992, 0.9652, 0.4959], ["Al", 0.0873, 0.8419, 0.2622], ["Ta", 0.2789, 0.7366, 0.9325], ["O", 0.8227, 0.1314, 0.1817], ["Al", 0.8741, 0.1748, 0.6168], ["Ta", 0.1378, 0.4655, 0.5975], ["O", 0.2465, 0.5901, 0.6104], ["Al", 0.185, 0.305, 0.9952], ["Ta", 0.2905, 0.2078, 0.7399], ["Ta", 0.4374, 0.4748, 0.8827], ["O", 0.5631, 0.6273, 0.4242], ["O", 0.5976, 0.6597, 0.6475], ["O", 0.1112, 0.7229, 0.1747], ["Ta", 0.9189, 0.5992, 0.6441], ["N", 0.0217, 0.48, 0.7093], ["O", 0.8796, 0.0205, 0.6014], ["O", 0.6077, 0.7748, 0.8847], ["N", 0.9209, 0.0428, 0.3642], ["Al", 0.55, 0.4786, 0.345], ["Al", 0.6671, 0.5774, 0.5373], ["O", 0.3691, 0.9971, 0.5113], ["Ta", 0.5119, 0.728, 0.7613], ["O", 0.2675, 0.4387, 0.9891], ["N", 0.4908, 0.4699, 0.0483], ["N", 0.0385, 0.5844, 0.5096], ["Ta", 0.1591, 0.7125, 0.5086], ["Al", 0.3065, 0.9342, 0.6387], ["O", 0.4206, 0.5567, 0.2785], ["Al", 0.8612, 0.5869, 0.9411], ["Al", 0.7425, 0.1931, 0.0438], ["Ta", 0.0024, 0.1394, 0.8855], ["Ta", 0.5355, 0.1406, 0.8506], ["O", 0.5113, 0.332, 0.2881], ["Al", 0.3605, 0.947, 0.3628], ["N", 0.2016, 0.2845, 0.6228], ["O", 0.8061, 0.6474, 0.5004], ["Ta", 0.6587, 0.474, 0.092], ["Ta", 0.9638, 0.8076, 0.8399], ["Al", 0.8731, 0.7171, 0.3786], ["O", 0.8238, 0.8902, 0.8451], ["Ta", 0.3349, 0.5289, 0.1292], ["O", 0.4799, 0.8422, 0.3454], ["O", 0.7363, 0.2554, 0.6283], ["O", 0.5443, 0.1778, 0.4593], ["O", 0.289, 0.7164, 0.41], ["O", 0.2181, 0.2639, 0.1458], ["N", 0.1812, 0.1936, 0.8765], ["O", 0.1181, 0.0628, 0.5294], ["N", 0.585, 0.4691, 0.8109], ["O", 0.8881, 0.6503, 0.2473], ["N", 0.402, 0.082, 0.2631], ["O", 0.3762, 0.3379, 0.8079], ["N", 0.322, 0.6807, 0.0835], ["O", 0.1334, 0.3784, 0.4375], ["O", 0.9579, 0.902, 0.1872], ["Ta", 0.135, 0.35, 0.2749], ["N", 0.3845, 0.6347, 0.8348], ["O", 0.425, 0.8493, 0.6958], ["Ta", 0.8096, 0.9576, 0.2194], ["O", 0.9244, 0.7316, 0.9925], ["O", 0.9794, 0.7666, 0.673], ["O", 0.1993, 0.0422, 0.0588], ["O", 0.2634, 0.0346, 0.7463], ["O", 0.7768, 0.3449, 0.0813], ["O", 0.7641, 0.8389, 0.3442], ["O", 0.6136, 0.4311, 0.4856], ["O", 0.6041, 0.1794, 0.1147], ["O", 0.1927, 0.4891, 0.2143], ["O", 0.7249, 0.5961, 0.0188], ["O", 0.8596, 0.131, 0.9638], ["O", 0.3204, 0.8904, 0.9254], ["Al", 0.5098, 0.0643, 0.5591], ["Al", 0.6516, 0.2833, 0.4965], ["O", 0.7359, 0.2535, 0.3698], ["N", 0.9724, 0.3296, 0.2367], ["O", 0.618, 0.0075, 0.8768], ["N", 0.4711, 0.144, 0.6958], ["Al", 0.701, 0.8894, 0.9319], ["O", 0.1875, 0.8429, 0.605], ["Al", 0.2608, 0.0378, 0.9152], ["Al", 0.436, 0.6919, 0.3648], ["Ta", 0.8865, 0.2063, 0.3272], ["Al", 0.9328, 0.3771, 0.0836], ["N", 0.2103, 0.9444, 0.2937], ["O", 0.7296, 0.9159, 0.0814], ["O", 0.9449, 0.2047, 0.7495], ["O", 0.8699, 0.6522, 0.8029], ["Al", 0.6268, 0.902, 0.3948], ["O", 0.6498, 0.0251, 0.2994], ["O", 0.7696, 0.4944, 0.6499], ["Ta", 0.2386, 0.0865, 0.2114], ["Ta", 0.5483, 0.1695, 0.2702], ["O", 0.8303, 0.4368, 0.8776]]}, "run_times": ["r²SCAN and HSE06 on the channel's crystal in our DFT code (8 atoms): 8 s on 16 vCPUs (Intel Xeon).", "melt, quench and vibrations of the glass with PET-MAD, 6 runs (107 atoms): 2,196 to 2,547 s each on 4 vCPUs (AMD EPYC).", "r²SCAN relaxation of the glass in our DFT code, 6 runs (107 atoms): 166 to 390 s each on 16 vCPUs (AMD EPYC, Intel Xeon).", "levels of the glass in our DFT code, once with HSE06 and twice with dielectric-dependent PBE0, 6 runs (107 atoms): 155 to 775 s each on 16 vCPUs (AMD EPYC, Intel Xeon).", "melt and quench of the insulator on the channel with PET-MAD, 10 runs (286 atoms): 1,105 to 1,803 s each on 16 vCPUs (AMD EPYC).", "r²SCAN relaxation of the stack in our DFT code, 10 runs (382 atoms): 246 to 665 s each on 16 vCPUs (Intel Xeon)."]}